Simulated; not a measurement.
{"formula": "Tb2HfS5", "space_group": "Pnma", "property": "relaxed structure and formation energy", "method": {"name": "r²SCAN", "program": "our DFT code", "known_error": "On compounds of trivalent lanthanides with 4f in the core in our tests, it missed measured volumes by 1.5% and five formation enthalpies by 0.1 eV per atom on average. Its competing phases and elements may have used any of our builds. Put on one zero, their energies agreed within 0.13 meV per atom in nine of ten, but about one magnetic run in fifty ended in another state."}, "notes": ["A learned potential took the relaxation's first steps, and DFT finished it. No distortion of lower symmetry was looked for, except any that an order of spins or orbitals brings, so the crystal may be unstable against one.", "The values with spin–orbit coupling rest on a further run, with no atom moved. All the others leave it out.", "The hull is built from a list of measured and predicted phases of these elements, in the same method. Most of those were relaxed by a learned potential and then loosely by DFT, which in a few left the potential's cell as it was.", "A label such as S1 counts that element's sites, in the structure's order.", "Our list of phases has no other structure of this formula, so none was compared.", "Tb is calculated as trivalent, with its 4f electrons held in the core, so their moment and levels are left out. Its PAW file is pslibrary's, regenerated with an added f projector that was set by agreement with VASP.", "Holding 4f in the core leaves false steps in formation energy from one lanthanide to the next. The energy above the hull mostly cancels these steps. A frozen 4f shell overstates the lanthanides' contraction. In our r²SCAN tests against measured cells, insulators' volumes were typically 2% too large with Pr or Nd and 1 to 2% too small with Dy to Tm, against 0.5% too large with Y, La or Lu.", "The gap in r²SCAN is typically 20 to 30% too narrow, by our tests.", "Its values with spin–orbit coupling are our DFT code's without it, plus the changes that VASP finds in r²SCAN, since our DFT code can't add it with our PAW files that hold 4f electrons in the core."], "structure": {"cell": {"a": 11.539, "b": 7.754, "c": 7.263}, "sites": [["Tb", "8d", 0.1783, 0.0024, 0.0235], ["Hf", "4c", 0.4944, 0.25, 0.0748], ["S", "4c", 0.207, 0.25, 0.312], ["S", "4c", 0.3186, 0.25, 0.8339], ["S", "4c", 0.4963, 0.25, 0.4466], ["S", "8d", 0.0925, 0.0357, 0.6609]], "relaxed_in": "r²SCAN", "before_relaxation": {"source": "a calculated one from the Materials Project", "space_group": "Pnma", "cell": {"a": 11.514, "b": 7.754, "c": 7.256}, "sites": [["Tb", "8d", 0.1783, 0.0024, 0.0242], ["Hf", "4c", 0.4943, 0.25, 0.075], ["S", "4c", 0.2068, 0.25, 0.3128], ["S", "4c", 0.3186, 0.25, 0.835], ["S", "4c", 0.4964, 0.25, 0.4465], ["S", "8d", 0.0919, 0.0358, 0.6611]]}}, "values": {"formation_energy_eV_per_atom": -2.188, "energy_above_hull_meV_per_atom": 0, "band_gap_eV": 1.48, "gap_is_direct": true, "least_direct_gap_eV": 1.48, "density_g_per_cm3": 6.71, "volume_Å3_per_atom": 20.31, "magnetic_order_without_4f_moments": "none", "formation_energy_with_spin_orbit_eV_per_atom": -2.179, "band_gap_with_spin_orbit_eV": 1.44, "least_direct_gap_with_spin_orbit_eV": 1.44, "dimensions_of_bonding": 3, "is_polar": false, "nearest_neighbours_Å": {"Hf–S": 2.51, "Tb–S": 2.82}, "neighbours": {"Tb": "8 S at 2.82 to 2.99 Å [1 more S at 3.89 Å]", "Hf": "7 S at 2.51 to 2.70 Å", "S1": "1 Hf at 2.59 Å and 4 Tb (2 at 2.82 and 2 at 2.86 Å)", "S2": "1 Hf at 2.68 Å and 4 Tb (2 at 2.86 and 2 at 2.99 Å)", "S3": "1 Hf at 2.70 Å and 4 Tb (2 at 2.85 and 2 at 2.86 Å)", "S4": "2 Hf at 2.51 and 2.64 Å and 2 Tb at 2.83 and 2.84 Å"}, "shortest_distances_of_other_pairs_Å": {"Tb–Tb": 3.84}, "lowest_mixture_of_other_formulas": [{"formula": "Tb2S3", "space_group": "Pnma", "share_of_atoms": 0.625, "formation_energy_eV_per_atom": -2.41, "structure_is_from": "the Materials Project"}, {"formula": "HfS2", "space_group": "P-3m1", "share_of_atoms": 0.375, "formation_energy_eV_per_atom": -1.804, "structure_is_from": "the Materials Project"}], "energy_above_that_mixture_meV_per_atom": -5}, "notes_on_the_results": {"notes": ["Through its 8 S, Tb shares faces with 4 Tb, edges with 1 Tb and 4 Hf, and corners with 6 Tb and 2 Hf. Through its 7 S, Hf shares edges with 8 Tb and 2 Hf, and corners with 4 Tb.", "The formation energy is relative to hcp Tb (taken without spin, though weak 5d moments would lower that metal by about 20 meV per atom in r²SCAN with 4f frozen), hcp Hf and orthorhombic S₈.", "The relaxed crystal is itself among the listed phases, one from the Materials Project, and the Materials Project or the COD lists a sample in its space group.", "No moments survive from a start with parallel spins.", "The band gap is direct, at Γ.", "In VASP's r²SCAN, the gap with spin–orbit coupling is 1.47 eV, against 1.51 eV without it."]}, "run_times": {"relaxation_and_ground_state": ["The learned potential PET-OMat, first guess at the structure, which DFT may not use (32 atoms): 13 s on 4 vCPUs (AMD EPYC).", "Our DFT code, r²SCAN single point (32 atoms, 18 k-points, spin-polarised): 59 s on 4 vCPUs (AMD EPYC).", "Our DFT code, r²SCAN single point (32 atoms, 72 k-points): 20 s on 16 vCPUs (AMD EPYC).", "Our DFT code, r²SCAN relaxation (32 atoms, 18 k-points, 6 steps): 21 s on 16 vCPUs (AMD EPYC).", "Our DFT code, r²SCAN single point with band energies (32 atoms, 18 k-points, bands at 54 k-points): 24 s on 16 vCPUs (AMD EPYC).", "Our DFT code, r²SCAN single point with band energies (32 atoms, 18 k-points, bands at 4 k-points): 42 s on 4 vCPUs (AMD EPYC)."]}}